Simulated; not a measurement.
{"formula": "Cs2LiScCl6", "space_group": "R-3m", "property": "point defect", "of": {"defect": "interstitial H"}, "method": {"name": "HSE06 supercell at one k-point, with the atoms held where r²SCAN+rVV10 left them after a search in PBEsol, and corrected for its size", "program": "VASP 6.6.1, with our DFT code for the band gap and the permittivities, and pydefect 0.10.1 for the correction", "known_error": "Hydrogen's levels were 0.09 eV from measured ones on average in eight semiconductors, though in wide gaps it came out deep where a shallow state is also seen."}, "notes": ["Charges from +1 to −1 were calculated, in a supercell of 60 atoms whose images lie 12.5 Å apart. There, at one mean-value k-point, away from Γ, VASP relaxed twelve defect structures with PBEsol, and then, with r²SCAN+rVV10, the best at each charge that the defect held. A relaxation stops, often at its first step in the second functional, once it is predicted to gain under 4 meV more in the first or 8 meV in the second, and that gain is counted. One that runs out of steps may have up to 50 meV left. The size correction (after Kumagai and Oba) uses a static permittivity of 7.4 to 8.5 by axis.", "Only its likeliest places were calculated, so a lower one may have been missed. Only the nearest neighbours are listed, so longer bonds may be left out.", "The remaining notes are on the crystal's structure and ground state.", "The gap of a halide in r²SCAN+rVV10 is typically 25 to 35% too narrow, by our tests."], "caution": "Some of these results are doubtful; see the notes after them.", "structure": {"cell": {"a": 7.224, "c": 35.647}, "sites": [["Cs", "6c", 0, 0, 0.1261], ["Cs", "6c", 0, 0, 0.2893], ["Li", "6c", 0, 0, 0.4109], ["Sc", "3a", 0, 0, 0], ["Sc", "3b", 0, 0, 0.5], ["Cl", "18h", 0.1588, 0.8412, 0.4583], ["Cl", "18h", 0.1627, 0.8373, 0.0401]], "relaxed_in": "r²SCAN+rVV10", "starting_structure": "a measured one from the Crystallography Open Database"}, "values": {"host_band_gap_eV": 5.41, "stable_charges": [1, -1], "transition_levels": [{"charges": "+1/-1", "above_valence_band_eV": 3.9, "below_conduction_band_eV": 1.52}]}, "ground_state": {"method": "r²SCAN+rVV10", "program": "our DFT code", "energy_above_hull_meV_per_atom": 0, "magnetic_order": "none"}, "notes_on_the_results": {"notes": ["VASP then ran HSE06 on three of the defect's structures and on the perfect cell, with the atoms held. Those are the states that were stable in r²SCAN or might become so, and the hybrid hasn't tested any other charge. The valence-band top is the perfect cell's highest level, moved by r²SCAN's step from its k-point to the true top, and the gap of 5.4 eV is HSE06's by our DFT code.", "As the Fermi level rises through the gap, the defect's charge goes from +1 to −1. (+1/−1) lies 3.90 eV above the valence-band top and 1.52 eV below the conduction-band bottom. It takes more than one electron at once (negative U), and there the charge 0 lies 0.55 eV higher.", "Counting from the valence-band top, the study from r²SCAN+rVV10's energies, in the same gap, has (+1/−1) at 3.85 eV.", "At a charge of +1, it has 2 Cl at 1.46 to 1.75 Å. At a charge of −1, it has 1 Sc at 1.78 Å and 1 Cs at 2.52 Å.", "HSE06 often makes so wide a gap too narrow, by a few tenths of an eV or, in the widest, by over 2 eV, so levels may lie further from one edge or both than is given, and one just inside the true gap may be missed."]}, "run_times": {"this_property": ["Our DFT code, r²SCAN single point, 2 runs (20 atoms): 8 s (25 k-points) and 22 s (108 k-points) on 4 vCPUs (AMD EPYC).", "Our DFT code, r²SCAN single point with band energies (20 atoms, 25 k-points, bands at 26 k-points): 11 s on 16 vCPUs (AMD EPYC).", "Our DFT code, r²SCAN single point with band energies (20 atoms, 25 k-points, bands at 3 k-points): 10 s on 4 vCPUs (AMD EPYC).", "Our DFT code, HSE06 single point (20 atoms, 16 k-points): 31 s on 16 vCPUs (AMD EPYC).", "Our DFT code, r²SCAN single point with band energies (20 atoms, 32 k-points, bands at 4 k-points): 24 s on 4 vCPUs (Intel Xeon).", "Our DFT code, r²SCAN DFPT Γ-point phonons, permittivity and Born charges with their ground state (20 atoms, 25 k-points, further k-points of its own for the field's response): 31 s on 16 vCPUs (AMD EPYC).", "pydefect, finite-size charge corrections, 14 runs: 2 to 3 s each on 4 vCPUs (AMD EPYC), summing to 37 s.", "Its runs, timed or not, include those on the perfect crystal, and the semilocal search for the defect's structures."]}}